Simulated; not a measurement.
{"formula": "PbPaNS2", "space_group": "P4/nmm", "property": "refractive index and optical absorption", "method": {"name": "r²SCAN+rVV10 by independent particles, moved to HSE06's gap, without excitons, local fields, phonons or spin–orbit coupling", "program": "dft", "known_error": "In our tests on 54 crystals with direct gaps over 1.2 eV, it missed the refractive index measured below the gap by 3% on average, while Abbe numbers were about a quarter too high, and absorption near the edge was often only half the measured."}, "notes": ["The onsets share the error of HSE06's gap. In our three tests on gaps that end in an empty f level, HSE06 without spin–orbit coupling lay 0 to 1.1 eV above the measured optical gap.", "The remaining notes are on the crystal's structure and ground state.", "Few compounds of Pa have been made, so a missing competing phase is likelier than usual."], "caution": "Some of these results are doubtful; see the notes after them.", "values": {"refractive_index_at_long_wavelengths": 3.44, "electronic_permittivity": 11.8, "refractive_index_at_589_nm": 4.17, "refractive_index_at_589_nm_by_polarisation": {"across c": 4.1, "along c": 4.33}, "birefringence_at_long_wavelengths": 0.2, "birefringence_at_589_nm": 0.231, "abbe_number": null, "onset_of_direct_absorption_at_1_per_μm_eV": 1.57, "onset_above_band_gap_eV": 0.36, "onset_of_direct_absorption_at_10_per_μm_eV": 2.09, "direct_absorption_at_589_nm_per_μm": 11, "efficiency_of_an_ideal_solar_cell_0.5_μm_thick_by_direct_absorption_percent": 23.7}, "structure": {"origin_choice": 2, "cell": {"a": 3.901, "c": 13.028}, "sites": [["Pb", "2c", 0.25, 0.25, 0.3854], ["Pa", "2c", 0.25, 0.25, 0.9067], ["N", "2a", 0.75, 0.25, 0], ["S", "2c", 0.25, 0.25, 0.1807], ["S", "2c", 0.25, 0.25, 0.6771]], "relaxed_in": "r²SCAN+rVV10", "starting_structure": "a calculated one from the Alexandria database"}, "ground_state": {"method": "r²SCAN+rVV10", "program": "dft", "energy_above_hull_meV_per_atom": 70, "magnetic_order": "none"}, "notes_on_the_results": {"notes": ["Every transition is moved up by 0.49 eV, which makes the least direct gap 1.28 eV, as in HSE06. The band gap in HSE06 is 1.21 eV, and without phonons nothing is absorbed between the two.", "The transition across r²SCAN+rVV10's least direct gap, at Γ, is forbidden or nearly so: its Kane energy 2|p|²/m is under 0.01 eV. The first transition at that point whose mean Kane energy is 1 eV or more lies 0.38 eV higher.", "The polarisations' onsets lie close together: their spread, from where one reaches 1 per μm to where all do, is 0.02 eV.", "Up to 8 eV, the mean ε₂, smoothed by 0.1 eV, has peaks of 19 at 3.6 eV and 13 at 4.8 eV.", "Light of 589 nm lies above the direct gap, so the index there is the real part of a complex one, which we haven't tested and which can change fast with the wavelength. The mean index rises by 0.2449 from 656 to 486 nm, for an Abbe number of 13.0, which doesn't count, since the crystal absorbs at or near those wavelengths.", "Sunlight (AM1.5G) offers 39.7 mA/cm² above the band gap of 1.21 eV, of which a film 500 nm thick on a mirror, with no reflection at its front, absorbs 28.5 by direct transitions. With only the radiative loss of a perfect absorber with that gap, a film's efficiency would be 23.7%.", "Local fields would lower the index and the absorption most for light polarised perpendicular to its layers. In our tests on four layered semiconductors, that index less the one within the layers was 0.2 to 0.6 too high, so a large birefringence may be half the real one, and a small one many times too small or of the wrong sign. If p, d or f levels of Pb and Pa form a band edge, spin–orbit coupling mixes them, which can brighten a weak or forbidden transition, though not one that parity forbids. r²SCAN+rVV10 misplaces the f levels of Pa, so the transitions from or to them are unreliable.", "Spin–orbit coupling, which is left out, narrows the least direct gap by 0.11 eV, and may move the onsets by as much.", "The remaining notes are on the crystal's structure and ground state.", "Spin–orbit coupling narrows the gap in r²SCAN+rVV10 little, if at all. In our tests on such compounds of Pb, Bi or Po, that gap was typically 20 to 30% narrower than HSE06's, which may itself be too wide."]}, "run_times": {"this_property": ["HSE06 single point with band energies (10 atoms, 98 k-points, bands at 5 k-points): 1.7 min on 16 vCPUs (Intel Xeon).", "HSE06 single point (10 atoms, 98 k-points): 59 s on 16 vCPUs (Intel Xeon).", "r²SCAN+rVV10 single point with independent-particle optics (10 atoms, 243 k-points, 107 bands, k·p interpolation between the k-points): 99 s on 4 vCPUs (Intel Xeon).", "r²SCAN+rVV10 single point with independent-particle optics (10 atoms, 243 k-points, 1 k-point for the optics, 39 empty bands): 19 s on 4 vCPUs (Intel Xeon).", "Together these used 51 vCPU-minutes."]}}